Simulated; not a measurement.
{"formula": "PdInSn3", "space_group": "C2/m", "property": "optical response and colour of a metal", "method": {"name": "r²SCAN", "program": "dft", "known_error": "In our tests on 21 metals, its reflectance near 633 nm missed the measured one by 4 percentage points in the median, but by 19 to 28 in copper, TiN and AuAl₂, and in an earlier test by 38 in VN."}, "notes": ["The spectrum is that of independent particles, without local fields or spin–orbit coupling. The free electrons' damping isn't calculated, but taken as 0.1 eV. The transitions between bands are smeared by 0.1 eV, and their lifetimes, which would smooth peaks and dips, are left out.", "A reflectance is a flat surface's at normal incidence, and the colour is that of its mirror reflection in daylight. They and ε are means over polarisations. The film is free-standing and has that mean ε, and the sunlight is AM1.5G. The sphere is far smaller than the wavelength, and a value for a range is a mean over photon energy.", "The lowest plasmon is taken as the first energy at which ε₁ rises through zero with an ε₂ under 2, or under 5 if that zero is sharp. The strongest peak of energy loss can lie far higher. Over 8 eV ε₁ often grazes zero, so the plasmon can be many eV wide, and another zero could have counted. Its energy hasn't been tested against measurement.", "The remaining notes are on the crystal's structure and ground state.", "r²SCAN puts grey tin, the reference for Sn, about 0.1 eV per atom too far below white tin, the metal (against the real difference in Mehl et al., arXiv:2010.07168). So a metal's formation energy can be about 0.1 eV too high for each Sn atom, as our fit to measured intermetallics also finds, with a wide scatter. That changes its energy above the hull only where elemental Sn is a competing phase."], "values": {"unscreened_plasma_energy_of_free_electrons_eV": 4.15, "least_unscreened_plasma_energy_over_polarisations_eV": 3.52, "polarisation_of_plasmon_and_onset": "in the direction in which the crystal conducts best", "lowest_plasmon_eV": 12.77, "interband_onset_eV": null, "reflectance_percent": {"450 nm": 73, "550 nm": 73, "633 nm": 74, "650 nm": 74}, "permittivity_at_633_nm": {"ε1": -20, "ε2": 32}, "interband_ε2": {"0.5 eV": 117, "0.75 eV": 92, "1 eV": 77, "1.25 eV": 61, "1.5 eV": 50, "2 eV": 30, "3 eV": 13, "5 eV": 4.5}, "plasmonic_quality_−ε1/ε2_at_633_nm": 0.64, "colour_CIELAB": {"L*": 89, "a*": 0, "b*": 0, "C*": 0}, "sunlight_absorbed_by_an_opaque_piece_percent": 26, "daylight_through_a_10_nm_film_percent": 13, "width_of_hyperbolic_range_eV": 0.0, "absorption_of_a_small_sphere_in_water_um2_per_um3": {"400 to 700 nm": 9.3, "700 to 1350 nm": 2.3}, "mean_interband_ε2_from_800_to_2500_nm": 76}, "structure": {"cell": {"a": 10.745, "b": 8.63, "c": 6.594, "beta": 126.35}, "sites": [["Pd", "4i", 0.2422, 0, 0.371], ["In", "4i", 0.451, 0, 0.2331], ["Sn", "4i", 0.0657, 0, 0.833], ["Sn", "8j", 0.2252, 0.3044, 0.2498]], "relaxed_in": "r²SCAN", "starting_structure": "a calculated one from the Alexandria database"}, "ground_state": {"method": "r²SCAN", "program": "dft", "energy_above_hull_meV_per_atom": 143, "magnetic_order": "none"}, "notes_on_the_results": {"notes": ["The free electrons' plasma energy is 4.15 eV (4.7 at 5° from a, 4.1 along b and 3.5 nearly perpendicular to the ab plane). The plasmon is given for light polarised in the direction in which the crystal conducts best. With the transitions between bands, the lowest plasmon lies at 12.77 eV, where that polarisation's ε₁ rises through zero and ε₂, with the free electrons' part, is 0.60.", "For light polarised in the direction in which the crystal conducts best, the ε₂ of the transitions between bands is already over 1 at 0.3 eV, the lowest energy that is looked at, so no onset is given. A clear window, in which it stays under 1 just above the plasmon, is looked for only where the plasmon lies under 5 eV.", "At 633 nm, depending on the polarisation, the reflectance runs from 71 to 77%, a contrast of 6 points.", "The absorption of a small sphere of it in water has no strong, clear peak between 0.5 and 5 eV, but rises to 100 μm² per μm³ by 5 eV. The sphere's plasmon needs ε₁ near −3.5 and a small ε₂.", "From 0.76 eV to 1.39 eV, ε₁ is negative for one polarisation and positive for another. But to count as hyperbolic it has to be larger in size than ε₂ in both, and no such range is 0.05 eV wide. Within that stretch it comes nearest at 1.12 eV, where ε is −52 + 85i along a and 8.4 + 57i perpendicular to the ab plane."]}, "run_times": {"this_property": ["r²SCAN single point with independent-particle optics (10 atoms, 240 k-points, 120-point k-mesh for the optics, 153 bands, k·p interpolation between the k-points): 1.9 min on 4 vCPUs (AMD EPYC)."]}}